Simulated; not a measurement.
{"material": "WB₂ on AlN(000-1)", "family": "contacts to nitride semiconductors", "design": {"semiconductor": "AlN", "face": "(000-1)", "contact": "WB2"}, "name": "WB₂ on AlN(000-1)", "semiconductor": "AlN", "semiconductor_face": "(000-1)", "contact": "WB2", "contact_structure": "relaxed from COD 1510852", "contact_space_group": "P6_3/mmc", "spin": "none, so any magnetic order is left out", "terminating_element": null, "segregated_element": null, "method": "Periodic cells of alternating semiconductor and contact, each with two interfaces and its own orientation of the contact, which takes the strain. The learned potential PET-MAD chose each cell's endings and arrangement. Our DFT code then relaxed all but the semiconductor's middle in r²SCAN (PAW, 480 eV). A barrier joins r²SCAN's Fermi level to the bulk's HSE06 band edges through the electrostatic potential in that middle, with spin–orbit coupling in the valence edge. It is the named face's, and the interface energy is the mean of that face's and the opposite one's. The interface energy is against the bulk semiconductor and the strained contact, whose strain energy is the learned potential's, at the chemical potentials given, which are in the middle of any range that is left free, and against the pure element for any added atoms. That with no reservoir has each cell at the potentials that favour it least, of those that the two crystals allow. A relaxation has settled once its forces are under 0.12 eV/Å and the next step promises under 0.03 eV, or once they are under 0.35 eV/Å and two steps have gained under 0.03 eV.", "check_against_measurements": {"summary": "This method failed its comparison with measurements on such contacts. Against published electron barriers of 13 contacts on GaN and AlN, it was 1.16 eV off (root mean square), though studies of n-type and p-type layers differ by more than that among themselves. Within one study, the difference between two contacts was 1.00 eV off, which is worse than the 0.42 eV of predicting none. AlGaN₂, BN, most compounds and interface energies are unchecked. That comparison came before the search was made to favour stoichiometric faces, and a rerun of most of its cases was still worse than predicting none. The calculated gaps of GaN and AlN are 3.15 and 5.61 eV, against a measured 3.43 (Liu et al., MRS Proceedings) and 6.02 (Physical Review B 82, 075208, 2010). So these values are this method's, and aren't known to be a real contact's.", "properties": {}}, "notes": ["with one cell, the barrier is that of the arrangement found, and another search could give a different one", "on this polar face the barrier is rough, as the potential's slope in the semiconductor's middle is followed in a straight line to the face", "every interface is clean and at 0 K; the search lets the outer 3 to 4 Å of each crystal mix, which for a reactive metal can take up most or all of the contact, as that may be only 11 Å thick", "the search is short and can miss the lowest arrangement, and the barriers have no image lowering or band bending", "the k-mesh is shifted to leave out the zone's centre, so states at a band's very edge aren't sampled; a negative barrier means that the Fermi level lies in the band, and its size is rough", "VASP supplied the band edges' small steps from the k-mesh to the true extrema, and the spin–orbit shift", "in choosing the cells, any more or less N than a stoichiometric face has was priced at whichever end of the semiconductor's range of chemical potentials favours it least", "the search could add or remove outer atoms, so the element that meets the contact needn't be the one that usually ends this face"], "electron_barrier_eV": 1.76, "hole_barrier_eV": 3.84, "hse06_band_gap_eV": 5.61, "interface_energy_J_per_m2": 1.8, "interface_energy_with_no_reservoir_J_per_m2": 2.05, "values_are": "means over the cells", "cells_without_a_result": 0, "barrier_standard_error_eV": 0.27, "barrier_standard_error_is": "from the 0.27 eV by which such a contact's cells usually scatter", "chemical_potentials_against_the_elements_eV": {"Al": -1.63, "N": -1.63, "W": -0.5, "B": -0.25}, "cells": [{"contact_face": "(0001)", "contact_strains_percent": [3.2, 3.2], "area_angstrom2": 25.1, "formula": "Al27B33N27W15", "electron_barrier_eV": 1.76, "hole_barrier_eV": 3.84, "interface_energy_J_per_m2": 1.8, "rough_electron_barrier_at_the_opposite_face_eV": 2.86, "k_mesh": [6, 6, 1], "largest_force_eV_per_angstrom": 0.009, "relaxation_settled": true, "thickest_mixed_layer_angstrom": 0.0, "contact_atoms": 48, "contact_atoms_over_3.6_angstrom_from_the_semiconductors": 36, "structure_from_the_learned_potential": {"lattice_angstrom": [[4.659, 2.69, 0.0], [-4.659, 2.69, 0.0], [-1.555, 0.89, 41.06]], "species": ["B", "B", "B", "W", "W", "W", "B", "B", "B", "B", "B", "B", "Al", "Al", "Al", "N", "N", "N", "Al", "Al", "Al", "N", "N", "N", "Al", "Al", "Al", "N", "N", "N", "Al", "Al", "Al", "N", "N", "N", "Al", "Al", "Al", "N", "N", "N", "Al", "Al", "Al", "N", "N", "N", "Al", "Al", "Al", "N", "N", "N", "Al", "Al", "Al", "N", "N", "N", "Al", "Al", "Al", "N", "N", "N", "B", "B", "B", "W", "W", "W", "B", "B", "B", "B", "B", "B", "W", "W", "W", "B", "B", "B", "B", "B", "B", "W", "W", "W", "B", "B", "B", "B", "B", "B", "W", "W", "W", "B", "B", "B"], "cartesian_positions_angstrom": [[-0.003, -0.001, -15.642], [1.55, 2.689, -15.642], [-1.556, 2.689, -15.642], [1.55, 0.898, -14.1], [-1.556, 0.898, -14.1], [-0.003, 3.588, -14.1], [-0.0, 1.794, -12.532], [-3.106, 1.794, -12.532], [-1.554, 4.484, -12.532], [-1.554, 2.69, -12.483], [-4.66, 2.69, -12.483], [1.552, 2.69, -12.483], [-1.552, 2.689, -10.244], [1.554, 2.689, -10.244], [0.001, -0.001, -10.244], [-3.105, 3.585, -9.666], [0.001, 3.586, -9.666], [-1.553, 0.896, -9.666], [1.553, 0.896, -7.751], [-0.0, 3.586, -7.751], [-1.553, 0.896, -7.751], [-1.554, 2.689, -7.175], [1.553, 2.69, -7.175], [0.0, -0.001, -7.175], [-1.552, 2.689, -5.266], [0.0, -0.0, -5.267], [1.553, 2.689, -5.267], [1.553, 0.895, -4.683], [-1.554, 0.896, -4.683], [0.0, 3.586, -4.683], [1.553, 0.897, -2.781], [-1.553, 0.897, -2.781], [0.0, 3.586, -2.781], [-1.553, 2.69, -2.193], [0.0, 0.0, -2.193], [1.553, 2.69, -2.193], [-1.553, 2.69, -0.294], [0.0, 0.0, -0.294], [1.553, 2.69, -0.294], [1.553, 0.897, 0.294], [-1.553, 0.897, 0.294], [0.0, 3.586, 0.294], [1.553, 0.897, 2.193], [-1.553, 0.897, 2.193], [0.0, 3.586, 2.193], [-1.553, 2.69, 2.781], [0.0, 0.0, 2.781], [1.553, 2.69, 2.781], [-1.552, 2.69, 4.667], [0.001, 0.0, 4.667], [1.554, 2.69, 4.667], [1.553, 0.896, 5.286], [-1.553, 0.897, 5.286], [0.0, 3.586, 5.286], [-1.554, 0.897, 7.164], [1.553, 0.897, 7.164], [-0.0, 3.588, 7.164], [-1.553, 2.69, 7.798], [-4.659, 2.691, 7.798], [1.553, 2.69, 7.798], [-1.551, 2.69, 9.671], [-4.657, 2.69, 9.67], [1.555, 2.69, 9.671], [0.001, 3.586, 10.258], [-3.105, 3.585, 10.258], [-1.551, 0.896, 10.258], [0.0, 3.598, 11.752], [1.552, 0.903, 11.752], [-1.548, 0.904, 11.752], [0.004, 1.782, 13.27], [1.556, 4.472, 13.27], [-1.549, 4.472, 13.27], [0.002, 5.374, 14.76], [-1.55, 2.684, 14.76], [1.555, 2.684, 14.76], [-3.104, 3.58, 14.782], [0.002, 3.58, 14.782], [3.108, 3.58, 14.782], [1.554, 4.48, 16.319], [-1.551, 4.48, 16.319], [0.002, 1.79, 16.319], [3.106, 3.581, 17.883], [0.0, 3.581, 17.883], [-3.106, 3.581, 17.883], [1.553, 4.477, 18.54], [-1.553, 4.477, 18.54], [-0.0, 1.787, 18.54], [3.105, 3.58, 20.108], [-0.0, 3.58, 20.108], [-3.106, 3.58, 20.108], [-1.554, 2.685, 21.652], [-0.001, 5.374, 21.652], [1.552, 2.685, 21.652], [1.552, 4.479, 21.652], [-1.554, 4.479, 21.652], [-0.001, 1.789, 21.652], [3.104, 3.581, 23.192], [-0.002, 3.581, 23.192], [-3.108, 3.581, 23.192], [1.548, 4.477, 24.762], [-1.558, 4.477, 24.762], [-0.005, 1.787, 24.762]]}, "structure_relaxed_in_r2scan": {"lattice_angstrom": [[4.659, 2.69, 0.0], [-4.659, 2.69, 0.0], [-1.552, 0.894, 41.02]], "species": ["B", "B", "B", "W", "W", "W", "B", "B", "B", "B", "B", "B", "Al", "Al", "Al", "N", "N", "N", "Al", "Al", "Al", "N", "N", "N", "Al", "Al", "Al", "N", "N", "N", "Al", "Al", "Al", "N", "N", "N", "Al", "Al", "Al", "N", "N", "N", "Al", "Al", "Al", "N", "N", "N", "Al", "Al", "Al", "N", "N", "N", "Al", "Al", "Al", "N", "N", "N", "Al", "Al", "Al", "N", "N", "N", "B", "B", "B", "W", "W", "W", "B", "B", "B", "B", "B", "B", "W", "W", "W", "B", "B", "B", "B", "B", "B", "W", "W", "W", "B", "B", "B", "B", "B", "B", "W", "W", "W", "B", "B", "B"], "cartesian_positions_angstrom": [[-0.0, -0.002, -15.604], [1.552, 2.688, -15.604], [-1.553, 2.688, -15.604], [1.552, 0.896, -14.073], [-1.554, 0.896, -14.073], [-0.0, 3.586, -14.073], [-0.001, 1.792, -12.541], [-3.106, 1.792, -12.541], [-1.554, 4.482, -12.541], [-1.554, 2.689, -12.493], [-4.659, 2.689, -12.493], [1.552, 2.689, -12.493], [-1.553, 2.69, -10.264], [1.553, 2.69, -10.264], [-0.0, 0.0, -10.264], [-3.106, 3.587, -9.662], [-0.0, 3.587, -9.662], [-1.553, 0.897, -9.662], [1.553, 0.897, -7.766], [-0.0, 3.587, -7.766], [-1.553, 0.897, -7.766], [-1.553, 2.69, -7.17], [1.553, 2.69, -7.17], [-0.0, 0.0, -7.17], [-1.553, 2.69, -5.273], [-0.0, 0.0, -5.273], [1.553, 2.69, -5.273], [1.553, 0.897, -4.677], [-1.553, 0.897, -4.677], [-0.0, 3.587, -4.677], [1.553, 0.897, -2.781], [-1.553, 0.897, -2.781], [0.0, 3.586, -2.781], [-1.553, 2.69, -2.193], [0.0, 0.0, -2.193], [1.553, 2.69, -2.193], [-1.553, 2.69, -0.294], [0.0, 0.0, -0.294], [1.553, 2.69, -0.294], [1.553, 0.897, 0.294], [-1.553, 0.897, 0.294], [0.0, 3.586, 0.294], [1.553, 0.897, 2.193], [-1.553, 0.897, 2.193], [0.0, 3.586, 2.193], [-1.553, 2.69, 2.781], [0.0, 0.0, 2.781], [1.553, 2.69, 2.781], [-1.553, 2.689, 4.678], [0.0, -0.0, 4.678], [1.553, 2.689, 4.678], [1.553, 0.896, 5.274], [-1.553, 0.896, 5.274], [0.0, 3.586, 5.274], [-1.553, 0.896, 7.171], [1.553, 0.896, 7.171], [0.0, 3.585, 7.171], [-1.552, 2.689, 7.771], [-4.658, 2.689, 7.771], [1.553, 2.689, 7.771], [-1.552, 2.688, 9.671], [-4.658, 2.688, 9.671], [1.554, 2.688, 9.671], [0.001, 3.585, 10.228], [-3.105, 3.585, 10.228], [-1.552, 0.895, 10.228], [0.0, 3.585, 11.723], [1.553, 0.895, 11.723], [-1.552, 0.895, 11.723], [0.0, 1.787, 13.253], [1.553, 4.477, 13.253], [-1.552, 4.477, 13.253], [0.0, 5.371, 14.735], [-1.552, 2.682, 14.735], [1.553, 2.682, 14.735], [-3.105, 3.58, 14.787], [0.0, 3.58, 14.787], [3.106, 3.58, 14.787], [1.553, 4.476, 16.314], [-1.552, 4.476, 16.314], [0.0, 1.786, 16.314], [3.106, 3.58, 17.876], [0.0, 3.58, 17.876], [-3.106, 3.58, 17.876], [1.553, 4.479, 18.538], [-1.553, 4.479, 18.538], [0.0, 1.79, 18.538], [3.106, 3.58, 20.094], [0.0, 3.58, 20.094], [-3.106, 3.58, 20.094], [-1.553, 2.686, 21.64], [0.0, 5.376, 21.64], [1.553, 2.686, 21.64], [1.553, 4.481, 21.64], [-1.553, 4.481, 21.64], [0.0, 1.791, 21.64], [3.106, 3.584, 23.181], [0.0, 3.584, 23.181], [-3.106, 3.584, 23.181], [1.553, 4.481, 24.747], [-1.553, 4.481, 24.747], [0.0, 1.791, 24.747]]}}], "notes_on_the_results": {"notes": ["the search could add or remove atoms at the chemical potentials given, as if from a reservoir, and the interface energy includes what that gained; had the two crystals been their only source, with pure elements left over, the same cells would give 2.05 J/m², or less if those elements reacted in turn"]}, "run_times": ["structure search with the learned potential PET-MAD, 2 runs (102 to 279 atoms): 853 to 2,084 s each on 16 vCPUs (AMD EPYC).", "r²SCAN relaxation in our DFT code (102 atoms): 173 s on 16 vCPUs (Intel Xeon).", "r²SCAN single point in our DFT code (102 atoms): 172 s on 16 vCPUs (AMD EPYC)."]}